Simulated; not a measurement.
{"step": "NiCl2* + Si* → NiCl* + SiCl*", "covered_by": "Si*, 18 in the cell, or 15.6 a nm²", "face": "NiSi₂(111)", "about": "Part of a network of reactions for the thermal atomic layer deposition of NiSi2 on itself. The slab was cut from the crystal at rev-vdW-DF2's lattice (a = 5.437 Å), and is 10.9 Å thick, with its lowest 50% of atoms held and Si outermost. In rev-vdW-DF2 it had the lowest surface energy of 18 endings of 9 low-index faces that aren't polar, each in its smallest cell, at chemical potentials midway between those of the film's equilibria with its two neighbouring solids. In rev-vdW-DF2's tests of this slab with Cl, CO and an adatom, a finer k-mesh than the energies' moved an energy of adsorption by up to 0.02 eV (2.5%), a wider cell (where the site was the same) by 0.009 eV (1.1%), and more held layers by 0.01 eV (1.2%), where the percentages are of those energies' mean size.", "method": "Plane-wave PAW DFT in our DFT code. rev-vdW-DF2 made the structures and vibrations, from starts that learned potentials proposed, and r²SCAN+rVV10, optB88-vdW and RPBE are single points on those structures. optB88-vdW is close kin to rev-vdW-DF2, so their agreement shows little. RPBE has no dispersion, so it binds large fragments too weakly, to the slab and to each other. A star marks what is adsorbed. Energies are electronic, with no zero-point energy unless they say so. PET-MAD ran with D3 dispersion. The slab is Ni36Si72, with its lowest 54 atoms held, in a cell of 1.15 nm² by 30 Å, with a dipole correction. Its k-mesh is 2×2 shifted for structures and 3×3 shifted for energies, which are extrapolated from a Gaussian smearing of 0.2 eV. Each energy had a search for lower electronic states. rev-vdW-DF2's also tested for a magnet, and the other methods have spin only where it found one. In a bond or a structure the slab's atoms are marked (s) and the layer's (l), and z is from the slab's highest atom under the layer alone. Atoms count as bonded within 1.22 times the sum of their covalent radii plus 0.1 Å, and hollows of different stacking aren't told apart. Wavenumbers are with the slab held still, so by the reduced mass the stretch of a bond to one of its atoms is too low, by up to about half where that atom is much the lighter. The layer is held still too, so the stretch of a heavy atom's bond to one of its light atoms can be several times too low. The layer serves as the surface. Its atoms stay near their places in the lowest arrangement found in which all touch the slab, and none of the slab's moves by over about 1.8 Å. Each energy is taken against that layer alone. Whatever the equation names is added to the whole layer. Whether such a layer would form, or last at a process's temperature, isn't tested here. Each reactant and product is at its lowest found, in a cell of its own with the whole layer.", "the_layer_alone_in_rev-vdW-DF2": {"copies_by_their_bonds": {"Si to 1 Ni and 3 Si": 9, "Si to 1 Si": 9}, "contacts_of_bonding_length_between_copies": {"Si–Si": 27}}, "search": "The learned potential PET-MAD began 18 scans and 40 guesses with the bonds half made, and refined the lowest. DFT tried 2 of its lowest paths, and a lower one may exist. Moves between sites are taken to be faster than the step.", "known_errors": ["Against 15 barriers of small molecules on Ru, Rh, Ir and NiAl, derived from measurements (three are those of functionals that match molecular beams, one of them RPBE), the mean absolute error was 0.41 eV (46% of the mean size) in rev-vdW-DF2, 0.50 (55%) in r²SCAN+rVV10, 0.35 (39%) in optB88-vdW and 0.16 (18%) in RPBE. On average rev-vdW-DF2 put the 7 from the gas 0.56 eV (77%) too low, the 5 splittings on the surface 0.29 eV (31%) too low and the 3 recombinations 0.28 eV (22%) too high. In rev-vdW-DF2, 29 differences between them of over 0.2 eV (0.87 on average) were 58% off, and 86% had the right sign. So rev-vdW-DF2 missed our pass mark (0.2 eV and 25%, with differences under 50% off and 85% right in sign). RPBE met it. Trends between faces are barely tested. No measured case had a halogen, a precursor or a large ligand, or was on Mo or a silicide.", "In all 26 whole reactions that were checked against tabulated enthalpies (of metal halides, carbonyls and RuO₄), all four methods put the way from the gaseous precursor to the film too far uphill, by a mean 1.6 to 1.9 eV a molecule (47% to 57% of the mean size). Their spread doesn't show this error, and how it's shared among the steps is unknown.", "That check is of clean faces. Among spectators only two values were checked, water's binding among O on Ru and CO's barrier to burning among O on Rh (with 0.44 of a layer, against the measured 0.5), and the mean absolute error was 0.18 eV (20% of the mean size) in rev-vdW-DF2, 0.33 (37%) in r²SCAN+rVV10, 0.18 (21%) in optB88-vdW and 0.27 (30%) in RPBE. These are too few for a pass.", "A lower arrangement may exist. A fragment that is no step's reactant has seldom had such a start.", "Of 161 random states and tops on covered faces, a search twice as long from another seed found one lower by over 0.1 eV for 29 (18%), by 1.12 eV at most, and only a higher one for 25. It found one for 1 of the 2 that had none.", "In 14 random cases with no spin in the narrower cells, VASP's r²SCAN+rVV10 gave the saddles' heights over their two ends within 0.008 eV of this program's on average (1.0% of their mean size), and 0.04 eV at worst."], "outcome": "On the lowest proposed path DFT couldn't converge this step's saddle, so the barrier is only an estimate, which may be too high or too low. The top is no stationary point: DFT relaxed it with its reacting coordinates held where PET-MAD's path was highest, and with springs on any other bond within the adsorbate that was about to part. ", "reaction_energy_eV": {"covered": {"rev-vdW-DF2": -0.53, "r²SCAN+rVV10": -0.61, "optB88-vdW": -0.59, "RPBE": -0.67, "range": "0.14 eV, 23% of their mean size (0.08 eV without RPBE)", "signs": "agree"}, "clean": {"rev-vdW-DF2": -0.33, "r²SCAN+rVV10": -0.54, "optB88-vdW": -0.22, "RPBE": -0.42}}, "in_rev-vdW-DF2": {"apart": {"NiCl2*": "Ni to 4 Si; Cl to 1 Si (×2)", "Si*": "Si to 3 Si", "NiCl*": "Ni to 4 Si; Cl to 1 Si", "SiCl*": "Si to 4 Si"}, "at_the_top": {"bonds_to_the_slab_Å": {"Ni1–Si(l)": [2.17, 2.3, 2.37, 2.4], "Cl3–Si(l)": [2.22], "Si4–Si(l)": [2.46, 2.47, 2.61, 2.77]}, "own_bonds_Å": {"Ni1–Cl2": 2.38, "Ni1–Cl3": 2.52, "Cl2–Si4": 2.55}, "bader_charge_e": -0.9, "bader_charges_e": {"Ni1": -0.1, "Cl2": -0.57, "Cl3": -0.67, "Si4": 0.43}, "work_function_eV": {"the_layer_alone": 4.77, "with_it": 4.94}, "wavenumbers_cm-1": "58i 69 84 97 116 144 145 189 220 222 250 259", "structure_Å": "Ni1 0.00 0.00 3.60; Cl2 1.53 1.08 5.07; Cl3 0.75 -2.12 4.73; Si4 3.54 0.02 3.91; Si(l) -1.90 -1.12 2.72; Si(l) 0.13 -0.24 1.44; Si(l) -0.08 2.03 2.51; Si(l) 1.80 -1.42 2.91; Si(l) 3.85 -0.23 1.33; Si(l) 3.80 1.99 2.45; Si(l) 5.67 -1.18 2.62"}}, "notes": ["The equation's Si* is a further atom on the whole layer, which is often bound more weakly than the layer's own, and its coverage isn't the layer's. Handing the same piece to the layer's own atoms is another step, the plain splitting.", "The clean face's top is no saddle."], "doubts": ["Some of these results are doubtful; see the notes after them."], "notes_on_the_results": {"doubts": ["In rev-vdW-DF2 2 of 5 starts of NiCl2* didn't stay as they were. The lowest of those became NiCl* + Cl*, 0.33 eV below the given state, which may be short-lived.", "On PET-MAD 85 of 112 starts of NiCl2* broke up, so it may split as it lands. Its state is only the lowest that stayed whole.", "On PET-MAD 18 of 48 starts of NiCl2* on the clean face broke up, so it may split as it lands. Its state is only the lowest that stayed whole.", "Si* moves distant atoms of the slab or the layer by up to 0.75 Å, so its energy may include a change of the face itself.", "In rev-vdW-DF2 1 of 6 starts of NiCl* didn't stay as they were. The lowest of those became Ni* + Cl*, 0.12 eV below the given state, which may be short-lived.", "SiCl* moves distant atoms of the slab or the layer by up to 0.75 Å, so its energy may include a change of the face itself."]}, "run_times": ["a search for a fragment's layers with the learned potential PET-MAD (129 atoms): 3,088 s on 16 vCPUs (AMD EPYC).", "anneals by molecular dynamics, and relaxations with a learned potential, and not DFT (126 atoms): 99 s on one shared H100.", "relaxations with a learned potential, and not DFT (126 atoms): 1 s on one shared H100.", "rev-vdW-DF2 relaxation of a slab in our DFT code, 2 runs (126 atoms): 89 to 113 s each on 16 vCPUs (AMD EPYC, Intel Xeon).", "rev-vdW-DF2 single point on a slab in our DFT code, with a search for lower electronic states, 4 runs (126 to 130 atoms): 62 to 544 s each on 16 vCPUs (AMD EPYC, Intel Xeon).", "a search for a fragment's poses with the learned potential PET-MAD (129 atoms): 1,351 s on 16 vCPUs (AMD EPYC).", "a search for a step's saddles with the learned potential PET-MAD (130 atoms): 3,591 s on 16 vCPUs (Intel Xeon).", "rev-vdW-DF2 search for a saddle and its ends in our DFT code, with the learned potential PET-MAD choosing the steps (130 atoms): 10,639 s on 16 vCPUs (Intel Xeon).", "r²SCAN+rVV10 single point on a slab in our DFT code, with a search for lower electronic states, 2 runs (126 to 130 atoms): 391 to 443 s each on 16 vCPUs (Intel Xeon).", "optB88-vdW single point on a slab in our DFT code, with a search for lower electronic states, 2 runs (126 to 130 atoms): 110 to 143 s each on 16 vCPUs (Intel Xeon).", "RPBE single point on a slab in our DFT code, with a search for lower electronic states, 2 runs (126 to 130 atoms): 53 to 250 s each on 16 vCPUs (AMD EPYC, Intel Xeon).", "rev-vdW-DF2 force constants of an adsorbate by finite differences in our DFT code (130 atoms): 980 s on 16 vCPUs (Intel Xeon)."]}